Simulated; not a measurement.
{"formula": "Li2FeIn(P2O7)2", "space_group": "P1", "property": "magnetic ordering temperature, exchange couplings and magnons", "method": {"name": "r²SCAN+U (U = 2.5 eV on Fe) fit to collinear orders' energies, with a classical Monte Carlo", "program": "The DFT code and UppASD 6.0.2", "known_error": "On oxides and fluorides with a U it was mostly too low, and came within a quarter of the measured ordering temperature for 7 of 9 in our first test but only 1 of 11 in a second, where it gave 0.1 to 2 times the measured one, and it was far too high for a ferromagnetic iodide."}, "notes": ["The couplings are from the energies of collinear orders, with the relaxed crystal held. 14 runs were made, in cells of up to 44 atoms. The k-meshes have 20 to 36 points.", "The magnons are from linear spin-wave theory without anisotropy.", "The Curie–Weiss temperature is much rougher than an ordering temperature, and can have the wrong sign where couplings compete.", "A coupling's neighbours are the number of such pairs that an atom of its first site has, on average.", "With the same couplings, quantum spins S would have mean-field and Curie–Weiss temperatures (S + 1)/S times as large as these classical ones.", "With a U the couplings and magnons may still be too strong. Classical spins order too low, which can hide that in the temperature.", "The remaining notes are on the crystal's structure and ground state.", "In our tests on oxides, the gap in r²SCAN with a U missed measured ones by 0.5 eV on average, and was about as often too wide as too narrow.", "r²SCAN+U can choose the wrong magnetic order, or give one to a crystal that really has none."], "structure": {"cell": {"a": 4.874, "b": 7.03, "c": 8.287, "alpha": 90.28, "beta": 90.19, "gamma": 109.5}, "sites": [["Li", "1a", 0, 0, 0], ["Li", "1a", 0.3671, 0.336, 0.5079], ["Fe", "1a", 0.9698, 0.9428, 0.6437], ["In", "1a", 0.4057, 0.4104, 0.1442], ["P", "1a", 0.3891, 0.7561, 0.4381], ["P", "1a", 0.5877, 0.1963, 0.8224], ["P", "1a", 0.7828, 0.1421, 0.3272], ["P", "1a", 0.9809, 0.5967, 0.9214], ["O", "1a", 0.0476, 0.7952, 0.8321], ["O", "1a", 0.1188, 0.8077, 0.4735], ["O", "1a", 0.249, 0.5402, 0.9515], ["O", "1a", 0.3177, 0.5505, 0.3569], ["O", "1a", 0.3803, 0.1525, 0.6789], ["O", "1a", 0.428, 0.1731, 0.9827], ["O", "1a", 0.5762, 0.9119, 0.305], ["O", "1a", 0.5774, 0.7685, 0.5866], ["O", "1a", 0.5896, 0.2726, 0.3314], ["O", "1a", 0.7709, 0.4318, 0.8004], ["O", "1a", 0.801, 0.0808, 0.8207], ["O", "1a", 0.8197, 0.6061, 0.0767], ["O", "1a", 0.9489, 0.1577, 0.4855], ["O", "1a", 0.9804, 0.1786, 0.1806]], "relaxed_in": "r²SCAN+U (U = 2.5 eV on Fe)", "starting_structure": "a calculated one from the Materials Project"}, "values": {"neel_temperature_K": 1.9, "mean_field_temperature_K": 5.4, "curie_weiss_temperature_K": -5.4, "model_keeps_the_order": true, "magnon_bandwidth_meV": 0.55, "fastest_magnon_speed_km_per_s": 0.4, "slowest_magnon_speed_km_per_s": 0.1, "mean_spins_with_what_they_induce_μB": {"Fe": 5.0}, "chief_couplings": [{"pair": "Fe–Fe", "distance_Å": 4.87, "neighbours": 2, "spins": "opposed", "J_meV": -0.63}, {"pair": "Fe–Fe", "distance_Å": 7.09, "neighbours": 2, "spins": "opposed", "J_meV": -0.05}, {"pair": "Fe–Fe", "distance_Å": 8.29, "neighbours": 2, "spins": "opposed", "J_meV": -0.01}]}, "ground_state": {"method": "r²SCAN+U", "program": "dft", "energy_above_hull_meV_per_atom": 0, "magnetic_order": "antiferromagnetic"}, "notes_on_the_results": {"notes": ["They are fitted to E = −Σ J e·e over pairs of unit vectors, so a positive J favours parallel spins. There are 4 couplings, out to 8.3 Å, which take in those of longer bonds. Of the couplings, 1 is too small to tell from none, and taken as none. The fit misses the energies by 0.01 meV per spin, where those energies span 1.4 meV per spin.", "All of one atom's couplings add up to: Fe +1.38 meV. In such a sum each counts as positive where it favours this order. In the model, parallel spins lie 1.4 meV per spin above this order, with the structure held.", "In the model this order is stable against every small turn, so no spiral, canting or other order lies lower."]}, "run_times": {"this_property": ["r²SCAN+U single point, 14 runs (44 atoms, spin-polarised): from 14 s (24 k-points) to 55 s (36 k-points) on 16 vCPUs, summing to 8.4 min.", "UppASD, classical Heisenberg Monte Carlo temperature scan with the model's ground state and spin waves (2 spins and 6 couplings per cell, supercells of some thousands of spins): 16 s on 16 vCPUs (Intel Xeon).", "Together these used 2.3 vCPU-hours."]}}